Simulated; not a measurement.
{"formula": "Sb4Se3S3", "space_group": "P2_1/m", "property": "Bader charges", "method": {"name": "r²SCAN+rVV10, with Bader's analysis of the density", "program": "our DFT code", "known_error": "In our tests on over 100 crystals, our DFT code's and VASP's mean charges of an element differed by 0.01 e in the median, and by about 0.3 e at most, in perchlorates, where our DFT code's match a calculation with all the electrons."}, "notes": ["Sites are numbered by element in the order of the structure's list, and are given only where an element's atoms differ by 0.05 e or more.", "A Bader charge is not an oxidation state: in a salt it's usually smaller, and in an alloy it also counts how the atoms share the space.", "Our own script averages the atoms' charges, and gives any maximum of the density on a bond between two like atoms of a non-metal or metalloid to those atoms.", "The values leave out spin–orbit coupling.", "The remaining notes are on the crystal's structure and ground state.", "Without spin–orbit coupling, a narrow gap in r²SCAN+rVV10 of a compound of Sb, Te, Hg or Tl can be too wide as well as too narrow."], "structure": {"cell": {"a": 11.366, "b": 3.913, "c": 11.876, "beta": 91}, "sites": [["Sb", "2e", 0.0246, 0.25, 0.3555], ["Sb", "2e", 0.4655, 0.25, 0.858], ["Sb", "2e", 0.6762, 0.25, 0.5312], ["Sb", "2e", 0.8296, 0.25, 0.0269], ["Se", "2e", 0.443, 0.25, 0.3698], ["Se", "2e", 0.697, 0.25, 0.2094], ["Se", "2e", 0.817, 0.25, 0.7128], ["S", "2e", 0.0586, 0.25, 0.8836], ["S", "2e", 0.1237, 0.25, 0.5415], ["S", "2e", 0.3784, 0.25, 0.0462]], "relaxed_in": "r²SCAN+rVV10", "starting_structure": "an ordered model of a disordered alloy, made by putting other elements into a structure from the Materials Project or the Crystallography Open Database and relaxing it with the learned potential PET-OMat"}, "values": {"mean_charges_e": {"Sb": 1.15, "Se": -0.66, "S": -0.87}, "charges_of_unlike_sites_e": {"Sb1": 1.17, "Sb2": 1.16, "Sb3": 1.05, "Sb4": 1.2}, "mean_basin_volumes_Å3": {"Sb": 23.1, "Se": 30.7, "S": 26.6}}, "ground_state": {"method": "r²SCAN+rVV10", "program": "our DFT code", "energy_above_hull_meV_per_atom": 1, "magnetic_order": "none"}, "run_times": {"this_property": ["Our DFT code, r²SCAN+rVV10 single point with Bader charges (20 atoms, 84 k-points): 20 s on 16 vCPUs (Intel Xeon)."]}}